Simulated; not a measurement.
{"formula": "Ca3InAs3", "space_group": "Pnma", "property": "electric field gradients and quadrupole couplings", "method": {"name": "r²SCAN+rVV10", "program": "dft", "known_error": "In our tests on 74 crystals, 83 quadrupole couplings of various elements lay typically 10% from the measured ones, and within 25% four times in five, though small ones can be far off."}, "notes": ["The gradients are for atoms at rest. Vzz is the tensor's principal value of largest size. A coupling is the size of eQVzz/h, for the isotope's tabulated quadrupole moment Q (Stone, IAEA, INDC(NDS)-0833, 2021). A site's number counts its element's sites in the structure's order.", "Spin–orbit coupling is left out, which can move the gradients at and beside In. In our tests it moved some heavy elements' by next to nothing, and Bi's in Bi₂Se₃ by over half."], "caution": "The crystal's structure or ground state is in some doubt; see the notes after the results.", "values": {"sites": {"Ca1": {"Vzz_1e21_V_per_m2": 2.5, "asymmetry": 0.29, "isotope": "43Ca", "quadrupole_coupling_size_MHz": 2.46, "highest_NQR_line_MHz": 0.523}, "Ca2": {"Vzz_1e21_V_per_m2": 2.07, "asymmetry": 0.11, "isotope": "43Ca", "quadrupole_coupling_size_MHz": 2.04, "highest_NQR_line_MHz": 0.436}, "Ca3": {"Vzz_1e21_V_per_m2": 1.08, "asymmetry": 0.42, "isotope": "43Ca", "quadrupole_coupling_size_MHz": 1.07, "highest_NQR_line_MHz": 0.224}, "In": {"Vzz_1e21_V_per_m2": -1.8, "asymmetry": 0.55, "isotope": "115In", "quadrupole_coupling_size_MHz": 33.6, "highest_NQR_line_MHz": 5.46}, "As1": {"Vzz_1e21_V_per_m2": -15.2, "asymmetry": 0.38, "Vzz_axis": "at 84° to its shortest bond (to In)", "isotope": "75As", "quadrupole_coupling_size_MHz": 115, "highest_NQR_line_MHz": 58.7}, "As2": {"Vzz_1e21_V_per_m2": 19.6, "asymmetry": 0.22, "Vzz_axis": "towards a neighbouring In", "isotope": "75As", "quadrupole_coupling_size_MHz": 148, "highest_NQR_line_MHz": 74.4}, "As3": {"Vzz_1e21_V_per_m2": 15.7, "asymmetry": 0.1, "Vzz_axis": "towards a neighbouring In", "isotope": "75As", "quadrupole_coupling_size_MHz": 118, "highest_NQR_line_MHz": 59.0}}}, "structure": {"cell": {"a": 12.276, "b": 4.255, "c": 13.707}, "sites": [["Ca", "4c", 0.0619, 0.25, 0.1053], ["Ca", "4c", 0.2694, 0.25, 0.2871], ["Ca", "4c", 0.3448, 0.25, 0.0037], ["In", "4c", 0.0548, 0.25, 0.6999], ["As", "4c", 0.0506, 0.25, 0.3666], ["As", "4c", 0.108, 0.25, 0.8897], ["As", "4c", 0.2581, 0.25, 0.6261]], "relaxed_in": "r²SCAN+rVV10", "starting_structure": "a calculated one from the Alexandria database"}, "ground_state": {"method": "r²SCAN+rVV10", "program": "dft", "energy_above_hull_meV_per_atom": 0, "magnetic_order": "none"}, "notes_on_the_results": {"notes": ["By Löwdin's projections, As1's p orbital along the axis of Vzz holds 1.52 electrons, and the two across it 1.27 each on average; As2's p orbital along the axis of Vzz holds 1.18 electrons, and the two across it 1.49 each on average; As3's p orbital along the axis of Vzz holds 1.20 electrons, and the two across it 1.47 each on average. These counts move charge from anions to cations, so they compare only between sites with like neighbours, and to about 0.03 electron. In our tests such counts followed large changes of a gradient, but not always those of about 10%.", "The remaining notes are on the crystal's structure and ground state.", "At its size, the gap in r²SCAN+rVV10 is typically 20 to 40% too narrow, by our tests, and can be under half the real one."]}, "run_times": {"this_property": ["r²SCAN+rVV10 single point with electric field gradients (28 atoms, 81 k-points): 16 s on 16 vCPUs (AMD EPYC).", "r²SCAN+rVV10 single point (28 atoms, 81 k-points): 23 s on 16 vCPUs (AMD EPYC).", "Together these used 10 vCPU-minutes."]}}